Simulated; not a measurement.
{"material": "amorphous Hf₆₇Zr₂₅Zn₈ oxide", "nominal_atomic_percent": {"Hf": 22.95, "O": 65.75, "Zn": 2.74, "Zr": 8.56}, "how_its_cells_were_made": "The learned potential PET-MAD-S 1.6 cooled 6 melts of about 100 atoms (starting temperature 4100 to 4500 K) at 90 to 99 K/ps, with its pressure corrected to DFT's, to 45% of their starting temperature, and then to 300 K in a few ps. VASP, in r²SCAN+rVV10 without spin, then relaxed each glass's atoms and volume at 0 K. Springs kept the hot anions from pairing. So fast a quench leaves more disorder than a real glass has, and the composition may really crystallise or unmix.", "cell": "Number 5 of 6. One cell's values scatter about the glass's.", "atoms_in_the_cell": {"Hf": 23, "O": 67, "Zn": 3, "Zr": 9}, "structure": {"method": "A learned potential's quench, last relaxed in r²SCAN+rVV10 by our DFT code.", "cubic_cell_side_angstrom": 10.897, "positions_angstrom": {"Hf": [[0.97, 7.12, 0.13], [4.09, 10.83, 6.49], [0.3, 10.13, 1.51], [9.57, 4.85, 10.65], [1.21, 10.3, 5.23], [7.87, 4.6, 8.08], [8.51, 3.18, 2.6], [2.8, 1.03, 2.88], [8.95, 1.23, 10.12], [4.1, 9.62, 1.09], [6.64, 7.87, 6.87], [5.12, 5.16, 6.61], [10.47, 1.98, 7.11], [2.9, 2.97, 5.67], [6.4, 10.15, 9.76], [6.07, 0.51, 3.67], [9.99, 7.38, 6.5], [0.96, 7.03, 3.61], [4.57, 8.48, 4.24], [9.03, 8.25, 9.59], [10.33, 4.43, 5.08], [4.8, 3.92, 3.0], [4.04, 1.66, 9.24]], "O": [[8.21, 7.92, 5.62], [0.89, 0.14, 3.32], [2.94, 7.33, 3.6], [4.93, 8.91, 10.26], [10.38, 8.74, 7.98], [2.31, 10.51, 1.34], [1.7, 10.81, 7.08], [8.71, 6.72, 8.08], [10.46, 3.19, 3.35], [7.31, 8.07, 0.16], [2.7, 0.97, 4.97], [10.33, 0.52, 5.65], [6.67, 9.52, 3.77], [0.55, 3.05, 8.57], [4.19, 10.36, 3.11], [0.91, 3.07, 5.98], [5.41, 9.23, 6.14], [6.03, 3.96, 7.88], [0.18, 5.66, 6.8], [5.12, 3.0, 10.41], [6.39, 10.63, 1.32], [8.61, 4.9, 1.51], [3.07, 9.37, 5.32], [4.81, 1.82, 2.56], [9.69, 6.96, 0.09], [7.91, 7.25, 2.57], [0.98, 5.87, 1.7], [0.21, 9.05, 10.51], [7.62, 5.33, 10.02], [4.74, 3.94, 5.02], [8.51, 10.13, 10.37], [5.38, 0.93, 5.39], [10.27, 0.67, 8.61], [0.21, 5.68, 9.59], [5.05, 6.14, 0.06], [6.96, 1.2, 9.72], [2.78, 3.04, 3.61], [8.29, 1.97, 0.96], [5.55, 6.87, 5.14], [2.11, 2.27, 1.36], [8.28, 4.36, 4.26], [3.62, 1.92, 7.24], [9.2, 3.46, 6.68], [5.97, 5.61, 2.87], [8.97, 3.25, 9.36], [10.7, 0.82, 0.32], [2.58, 5.92, 9.75], [1.21, 5.07, 4.14], [7.18, 5.63, 6.39], [7.85, 1.47, 3.65], [7.29, 8.97, 8.41], [3.42, 4.73, 1.77], [0.52, 8.22, 2.06], [9.35, 10.12, 2.47], [0.47, 8.39, 5.17], [4.58, 0.51, 10.88], [2.87, 7.93, 0.54], [2.42, 8.52, 8.73], [3.11, 4.7, 6.95], [5.12, 8.17, 2.18], [2.73, 3.33, 9.64], [4.97, 10.87, 8.33], [2.23, 0.67, 9.57], [9.87, 6.34, 4.56], [6.5, 3.41, 2.01], [0.04, 3.6, 0.61], [5.11, 6.82, 7.88]], "Zn": [[3.92, 4.52, 10.7], [9.42, 0.41, 4.0], [3.85, 6.67, 1.83]], "Zr": [[6.15, 1.85, 0.72], [1.49, 4.79, 8.28], [1.08, 9.97, 8.79], [3.93, 7.39, 9.48], [7.52, 6.23, 4.27], [6.92, 6.18, 0.92], [1.31, 3.97, 2.33], [7.65, 9.13, 1.97], [1.16, 2.19, 10.44]]}}, "density": {"method": "The volume that VASP's r²SCAN+rVV10 gave after the learned potential's quench.", "known_error": "It was 4% from the measured density (root mean square) in 45 oxide glasses and dense films.", "g_per_cm3": 7.95}, "thermal_conductivity": {"method": "Calculated by the harmonic theory of Allen and Feldman, in r²SCAN+rVV10 without spin, by our plane-wave PAW DFT code. That relaxed the cell's atoms again at its volume, to 0.003 eV/Å, and found its force constants by perturbation theory, at 500 eV and Γ. They were interpolated to 4×4×4 wavevectors, with the long-ranged forces of the Born charges. A mode's diffusivity sums its couplings to the others by the heat flux, and we gave that sum's delta function a Gaussian's standard deviation of 1.1 meV, which is four spacings of the lower half of the modes. The modes have Bose–Einstein statistics, and the structure is frozen at every temperature. Anharmonicity, the long free paths of sound waves, any electrons' heat and a film's interfaces are left out.", "known_error": "It usually reads low, and it failed its check on films. For about 55 bulk oxide glasses at room temperature, it gave a median 0.8 of the measured value, and 0.65 to 1.1 for eight in ten. About a quarter of those were measured as diffusivities, which we multiplied by our own heat capacities. For 19 oxide and nitride films the median was 0.8 too, but that range was 0.5 to 1.6, and it predicted the changes between one laboratory's films no better than assuming none. In–Zn and In–Ga–Zn oxides read 0.45 to 0.75, and no oxide of Hf or Zr could be checked. Other temperatures are nearly unchecked, and the cold values can be much lower still, as Si₃N₄'s was at 100 K.", "at_300_k_w_per_m_k": 0.874, "along_x_y_and_z_at_300_k_w_per_m_k": [0.837, 0.906, 0.878], "by_temperature_w_per_m_k": {"100 K": 0.427, "150 K": 0.594, "200 K": 0.719, "250 K": 0.809, "300 K": 0.874, "400 K": 0.954, "500 K": 0.998, "600 K": 1.03}}, "dielectric_response": {"method": "Perturbation theory in r²SCAN+rVV10 by our DFT code, on a shifted 2×2×2 mesh, with the ions' part from the harmonic modes at Γ. One soft mode can dominate that part in a cell.", "known_error": "These weren't themselves checked against measurements. In 356 oxide cells both constants were a median 2% above those of a method in VASP, whose static constant erred by about 25% against measured oxides. That one was 1.6 to 1.8 times too high for five of nine films with much La or Zr, and only 0.4 to 0.6 of the four highest measured constants, those of Nb₂O₅, SrTa₂O₆, LaLuO₃ and a bismuth borate.", "electronic_dielectric_constant": 4.33, "static_dielectric_constant": 22.7, "mean_born_charges_e": {"Hf": 4.98, "O": -2.51, "Zn": 2.23, "Zr": 5.2}}, "run_times": ["r²SCAN+rVV10 relaxation, perturbation theory with a field and Allen–Feldman sums in our DFT code (102 atoms): 846 s on 16 vCPUs (AMD EPYC)."]}